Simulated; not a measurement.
{"formula": "Sr4Ga3Sn", "space_group": "Pmm2", "property": "Mössbauer parameters", "of": {"nucleus": "119Sn"}, "method": {"name": "r²SCAN", "program": "dft", "known_error": "In our tests its isomer shifts missed 27 measured ones by 0.12 mm/s on average, and its splittings were typically a quarter off, and too large for tin(II)."}, "notes": ["The parameters are for atoms at rest. Velocities are for the γ ray of 23.87 keV. The splitting has the sign of eQVzz, for the excited level's tabulated quadrupole moment Q of −132 mb (Stone, IAEA, INDC(NDS)-0833, 2021).", "The hyperfine field rests on the calculated magnetic order, leaves out its orbital and dipolar parts, and isn't given as a value. At Sb in Pd₂MnSb it was 15% too large (Phys. Rev. C 13, OSTI 7362589).", "The isomer shift is against CaSnO₃ or SnO₂, from the density at the nucleus by a straight line that is fitted to the measured shifts of 27 sites. How well it ranks similar crystals hasn't been tested.", "Spin–orbit coupling is left out, which can move the gradients at and beside Sn. In our tests it moved some heavy elements' by next to nothing, and Bi's in Bi₂Se₃ by over half.", "The gradients are those of the magnetic state, whose order, uneven filling of the orbitals or slight distortion can give a site a gradient or an asymmetry that the structure's symmetry forbids."], "caution": "The crystal's structure or ground state is in some doubt; see the notes after the results.", "structure": {"cell": {"a": 4.456, "b": 4.86, "c": 11.884}, "sites": [["Sr", "1a", 0, 0, 0], ["Sr", "1b", 0, 0.5, 0.4971], ["Sr", "1c", 0.5, 0, 0.7137], ["Sr", "1d", 0.5, 0.5, 0.2215], ["Ga", "1a", 0, 0, 0.3023], ["Ga", "1b", 0, 0.5, 0.7836], ["Ga", "1c", 0.5, 0, 0.4147], ["Sn", "1d", 0.5, 0.5, 0.9262]], "relaxed_in": "r²SCAN", "starting_structure": "a calculated one from the Alexandria database"}, "values": {"sites": {"Sn": {"isomer_shift_mm_per_s": 1.9, "quadrupole_splitting_mm_per_s": 0.69, "Vzz_1e21_V_per_m2": -7.77, "asymmetry": 0.69, "Vzz_axis": "along b", "contact_hyperfine_field_T": null}}}, "ground_state": {"method": "r²SCAN", "program": "dft", "energy_above_hull_meV_per_atom": 60, "magnetic_order": "ferromagnetic", "kind_of_order_is_decided_in_this_method": false}, "notes_on_the_results": {"notes": ["At Sn the calculation gives a contact hyperfine field of +1.1 T, counted as positive along the crystal's net spin moment.", "By Löwdin's projections, Sn's valence shell holds 1.27 s and 3.04 p electrons, of which the p orbital along the axis of Vzz holds 1.13 electrons, and the two across it 0.96 each on average. These counts move charge from anions to cations, so they compare only between sites with like neighbours, and to about 0.03 electron. In our tests an imbalance of under 0.2 electron followed the gradient poorly. In a few test crystals an s electron was worth about +3.6 mm/s of shift, and a p electron −0.4.", "The remaining notes are on the crystal's structure and ground state.", "The magnetic order is undecided, since no order with opposed spins was tried. DFT often gives a metal weak moments that the real one lacks, so this one's may not be real."]}, "run_times": {"this_property": ["r²SCAN single point with electric field gradients, 2 runs (8 atoms, spin-polarised): 2.4 min (720 k-points) and 3.2 min (1,560 k-points) on 16 vCPUs (AMD EPYC).", "r²SCAN single point (8 atoms, 336 k-points, spin-polarised): 51 s on 16 vCPUs (AMD EPYC).", "Together these used 1.7 vCPU-hours."]}}